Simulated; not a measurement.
{"pair": "Zr–Lu", "atomic_numbers": [40, 71], "series": ["Short-range repulsion between Zr and another atom", "Short-range repulsion between Lu and another atom"], "about": "The energy of two neutral atoms as they're pushed together, over that of the separate atoms in the same method. It sets how an ion scatters and slows in plasma etching, sputtering and implantation. Each value is that of the lowest electronic state found with the nuclei at rest. A real collision can be too fast to stay in that state, and can eject electrons, and in a solid the neighbours change the last few eV.", "method": "All-electron calculations in PySCF, spin-unrestricted, with scalar relativity (spin-free X2C), Gaussian nuclei, density fitting and no spin–orbit coupling. The basis is Dyall's uncontracted all-electron triple-zeta one, to which we added even-tempered diffuse functions, and d and f functions in its gaps. It has no counterpoise correction. Of the functionals, r²SCAN is the main one, and only ωB97M-V has a term for dispersion.", "search": "At each distance r²SCAN searched the spins and the numbers of filled σ, π, δ and φ orbitals, in the like double-zeta basis, with real orbitals and the symmetry C2v. It moved one electron at a time, tried the neighbouring distances' configurations and orbitals, and tried opposite spins on the two atoms. The other methods ranked up to twelve of its configurations within 2 eV of its lowest, in that basis. Its own lowest few and each of theirs were then run in the triple-zeta basis, where each method gives its lowest. They all start from r²SCAN's orbitals, so they can miss a state that it puts higher or lacks, as where Hartree–Fock would part the two spins further, or slide into another of the same symmetry. No solution's stability was tested, so one may be a saddle point, and too high. For each free atom, up to eight within 2 eV were run in every method. A d-block atom was also run from every high-spin filling of its s and d orbitals, and of their hybrids. Under about 100 eV, Hartree–Fock then made a like search of its own for the pair, and gives the lower of its two results. MP2 and CCSD(T) weren't run on that search's states.", "correlated_methods": "CCSD(T) is unrestricted MP2 in the triple-zeta basis, plus the difference between CCSD(T) and MP2 in the double-zeta one, without its highest empty orbitals. For the pair it's the lowest over the configurations that are lowest in r²SCAN, ωB97M-V or MP2. A run with an amplitude over 0.6 has broken down, and isn't counted, for the pair or for an atom. CCSD(T) also needs the same Hartree–Fock determinant in both bases. So under 100 eV it isn't given where a jump in the difference between their MP2 correlation energies suggests otherwise, as at about 0.2% of points. MP2 and CCSD(T) correlate the outer 33 of the 111 electrons, and are given only at distances where a gap still lies between those and the rest. In MP2 tests of four heavy pairs that freeze shallow shells, that raised the repulsion by up to 4% at 20 to 110 eV, and by up to 16% at a few eV.", "formulas": "ZBL, Kr–C and Molière aren't calculations of this pair. They're the general screened Coulomb formulas that simulators of sputtering and implantation use, with the last two on Firsov's screening length, as in SDTrimSP's manual (Mutzke et al., report IPP 2019-02).", "numerical_checks": "A sample of 89 pairs was searched again, about twice as widely. Atoms with open d shells are the hardest to search, and there is one such atom in 39 of those pairs, and two in 14. Of the sample's 1845 distances, the second search was over 0.05 eV lower at 5 (at worst by 0.08 eV, for Mg–La at 2.2 Å, or 4% of its energy of 2.11 eV), and the first at 4 (at worst by 0.12 eV, for Br–Zr at 2 Å, or 7.1% of its energy of -1.67 eV). At 24 test geometries of 12 pairs, a much finer grid, exact integrals on the same density, and dropping fewer nearly dependent functions each moved r²SCAN's repulsion by at most 0.004 eV, and at most 0.7%.", "lab_check": "This sort of pair hasn't been checked against measurements, which we have only for pairs of noble gases. Pairs of noble gases missed our check against 26 curves of 14 pairs, which were fitted to the scattering of fast beams between 1954 and 1974, and mostly come from one review (Leonas, Sov. Phys. Usp. 15, 266 (1973)). At the middles of those curves, from 0.4 to 78 eV, r²SCAN's closest approach is off by a mean 5.4% (the mark was 5%, the signed mean is +3.7% and the worst 13%), CCSD(T)'s by 5.4% and the ZBL formula's by 9.7%. In its changes between pairs, of a mean 0.61 Å, r²SCAN is off by 21% (the mark was a third), with the right sign in 219 of the 222 over 0.1 Å.", "doubts": ["CCSD(T) puts the free Zr atom's configuration that is lowest in r²SCAN 0.7 eV over another. So the two methods' curves end in unlike atoms, and r²SCAN's last few eV are less sure, as are the formulas' errors against them.", "Some of these results are doubtful; see the notes after them."], "free_atoms_in_r²SCAN": {"Zr": {"spin": 4, "highest_filled_level_eV": -3.19, "spin_in_other_methods": {"LDA": 2, "ωB97M-V": 2, "Hartree–Fock": 2, "MP2": 2, "CCSD(T)": 2}}, "Lu": {"spin": 1, "highest_filled_level_eV": -2.62}}, "energies_eV": [{"distance_Å": 0.35, "r²SCAN": 9580.2, "LDA": 9561.3, "PBE0": 9574.5, "ωB97M-V": 9580.2, "Hartree–Fock": 9579.4, "MP2": 9587.3, "CCSD(T)": 9585.8, "ZBL": 10577.7, "Kr–C": 9571.2, "Molière": 10915.6}, {"distance_Å": 0.4, "r²SCAN": 6560.1, "LDA": 6543.9, "PBE0": 6556.2, "ωB97M-V": 6561.0, "Hartree–Fock": 6563.3, "ZBL": 7277.4, "Kr–C": 6525.9, "Molière": 7785.5}, {"distance_Å": 0.45, "r²SCAN": 4618.8, "LDA": 4605.1, "PBE0": 4616.0, "ωB97M-V": 4619.8, "Hartree–Fock": 4623.2, "ZBL": 5148.8, "Kr–C": 4570.3, "Molière": 5670.1}, {"distance_Å": 0.5, "r²SCAN": 3281.9, "LDA": 3270.5, "PBE0": 3279.6, "ωB97M-V": 3282.7, "Hartree–Fock": 3285.1, "ZBL": 3726.2, "Kr–C": 3272.5, "Molière": 4193.3}, {"distance_Å": 0.6, "r²SCAN": 1706.5, "LDA": 1698.9, "PBE0": 1705.2, "ωB97M-V": 1707.2, "Hartree–Fock": 1707.6, "ZBL": 2057.0, "Kr–C": 1768.5, "Molière": 2369.6}, {"distance_Å": 0.7, "r²SCAN": 961.5, "LDA": 955.5, "PBE0": 960.9, "ωB97M-V": 962.5, "Hartree–Fock": 964.0, "ZBL": 1197.1, "Kr–C": 1007.9, "Molière": 1380.4}, {"distance_Å": 0.8, "r²SCAN": 572.1, "LDA": 567.1, "PBE0": 571.9, "ωB97M-V": 573.3, "Hartree–Fock": 576.4, "ZBL": 724.6, "Kr–C": 596.8, "Molière": 821.5}, {"distance_Å": 0.9, "r²SCAN": 347.4, "LDA": 343.1, "PBE0": 347.6, "ωB97M-V": 349.3, "Hartree–Fock": 353.6, "ZBL": 452.5, "Kr–C": 363.2, "Molière": 496.8}, {"distance_Å": 1.0, "r²SCAN": 213.6, "LDA": 209.8, "PBE0": 214.1, "ωB97M-V": 215.4, "Hartree–Fock": 220.9, "ZBL": 290.1, "Kr–C": 225.6, "Molière": 304.2}, {"distance_Å": 1.1, "r²SCAN": 133.3, "LDA": 130.1, "PBE0": 133.9, "ωB97M-V": 135.0, "Hartree–Fock": 140.9, "ZBL": 190.3, "Kr–C": 142.3, "Molière": 188.1}, {"distance_Å": 1.2, "r²SCAN": 84.27, "LDA": 81.67, "PBE0": 85.0, "ωB97M-V": 86.09, "Hartree–Fock": 91.47, "MP2": 82.85, "CCSD(T)": 86.48, "ZBL": 127.4, "Kr–C": 90.74, "Molière": 117.3}, {"distance_Å": 1.3, "r²SCAN": 53.66, "LDA": 51.31, "PBE0": 54.37, "ωB97M-V": 55.4, "Hartree–Fock": 60.62, "MP2": 52.36, "CCSD(T)": 55.73, "ZBL": 86.89, "Kr–C": 58.41, "Molière": 73.68}, {"distance_Å": 1.4, "r²SCAN": 34.27, "LDA": 31.87, "PBE0": 34.78, "ωB97M-V": 35.63, "Hartree–Fock": 40.64, "MP2": 33.02, "CCSD(T)": 36.04, "ZBL": 60.29, "Kr–C": 37.87, "Molière": 46.55}, {"distance_Å": 1.5, "r²SCAN": 21.56, "LDA": 19.22, "PBE0": 21.89, "ωB97M-V": 22.72, "Hartree–Fock": 27.17, "MP2": 20.39, "CCSD(T)": 23.01, "ZBL": 42.48, "Kr–C": 24.7, "Molière": 29.56}, {"distance_Å": 1.6, "r²SCAN": 13.3, "LDA": 11.03, "PBE0": 13.53, "ωB97M-V": 14.22, "Hartree–Fock": 18.2, "MP2": 12.17, "CCSD(T)": 14.43, "ZBL": 30.35, "Kr–C": 16.19, "Molière": 18.85}, {"distance_Å": 1.8, "r²SCAN": 4.243, "LDA": 2.266, "PBE0": 4.327, "ωB97M-V": 4.965, "Hartree–Fock": 8.294, "MP2": 3.533, "CCSD(T)": 4.943, "ZBL": 16.06, "Kr–C": 7.043, "Molière": 7.757}, {"distance_Å": 2.0, "r²SCAN": 0.697, "LDA": -1.104, "PBE0": 0.65, "ωB97M-V": 1.335, "Hartree–Fock": 3.845, "MP2": -0.086, "CCSD(T)": 1.042, "ZBL": 8.83, "Kr–C": 3.103, "Molière": 3.232}, {"distance_Å": 2.2, "r²SCAN": -0.76, "LDA": -2.398, "PBE0": -0.831, "ωB97M-V": -0.345, "Hartree–Fock": 1.418, "MP2": -0.741, "CCSD(T)": -0.442, "ZBL": 5.002, "Kr–C": 1.382, "Molière": 1.36}, {"distance_Å": 2.4, "r²SCAN": -1.559, "LDA": -2.689, "PBE0": -1.53, "ωB97M-V": -0.832, "Hartree–Fock": -0.033, "MP2": -1.019, "CCSD(T)": -1.023, "ZBL": 2.897, "Kr–C": 0.62, "Molière": 0.577}], "closest_approach": {"about": "The turning point of a head-on collision with that energy in the centre-of-mass frame, by interpolating each method's energies.", "values": [{"energy_eV": 1, "distance_Å": {"r²SCAN": 1.973, "LDA": 1.856, "PBE0": 1.97, "ωB97M-V": 2.028, "Hartree–Fock": 2.236, "MP2": 1.905, "CCSD(T)": 2.004, "ZBL": 2.807, "Kr–C": 2.28, "Molière": 2.272}, "formulas'_errors_in_%_of_r²SCAN's_distance": {"ZBL": 42.2, "Kr–C": 15.6, "Molière": 15.1}, "of_the_methods_but_Hartree–Fock": {"spread_in_%_of_r²SCAN's_distance": 8.7, "against_ZBL": "all stop the atoms closer together"}}, {"energy_eV": 3, "distance_Å": {"r²SCAN": 1.852, "LDA": 1.773, "PBE0": 1.854, "ωB97M-V": 1.888, "Hartree–Fock": 2.061, "MP2": 1.819, "CCSD(T)": 1.877, "ZBL": 2.387, "Kr–C": 2.008, "Molière": 2.017}, "formulas'_errors_in_%_of_r²SCAN's_distance": {"ZBL": 28.9, "Kr–C": 8.4, "Molière": 8.9}, "of_the_methods_but_Hartree–Fock": {"spread_in_%_of_r²SCAN's_distance": 6.2, "against_ZBL": "all stop the atoms closer together"}}, {"energy_eV": 10, "distance_Å": {"r²SCAN": 1.654, "LDA": 1.616, "PBE0": 1.658, "ωB97M-V": 1.67, "Hartree–Fock": 1.752, "MP2": 1.636, "CCSD(T)": 1.673, "ZBL": 1.957, "Kr–C": 1.715, "Molière": 1.742}, "formulas'_errors_in_%_of_r²SCAN's_distance": {"ZBL": 18.3, "Kr–C": 3.7, "Molière": 5.3}, "of_the_methods_but_Hartree–Fock": {"spread_in_%_of_r²SCAN's_distance": 3.4, "against_ZBL": "all stop the atoms closer together"}}, {"energy_eV": 30, "distance_Å": {"r²SCAN": 1.429, "LDA": 1.412, "PBE0": 1.432, "ωB97M-V": 1.439, "Hartree–Fock": 1.475, "MP2": 1.42, "CCSD(T)": 1.441, "ZBL": 1.604, "Kr–C": 1.454, "Molière": 1.497}, "formulas'_errors_in_%_of_r²SCAN's_distance": {"ZBL": 12.2, "Kr–C": 1.8, "Molière": 4.7}, "of_the_methods_but_Hartree–Fock": {"spread_in_%_of_r²SCAN's_distance": 2.0, "against_ZBL": "all stop the atoms closer together"}}, {"energy_eV": 100, "distance_Å": {"r²SCAN": 1.162, "LDA": 1.156, "PBE0": 1.164, "ωB97M-V": 1.166, "Hartree–Fock": 1.179, "ZBL": 1.263, "Kr–C": 1.178, "Molière": 1.234}, "formulas'_errors_in_%_of_r²SCAN's_distance": {"ZBL": 8.6, "Kr–C": 1.4, "Molière": 6.2}, "of_the_methods_but_Hartree–Fock": {"spread_in_%_of_r²SCAN's_distance": 0.9, "against_ZBL": "all stop the atoms closer together"}}, {"energy_eV": 300, "distance_Å": {"r²SCAN": 0.93, "LDA": 0.927, "PBE0": 0.93, "ωB97M-V": 0.931, "Hartree–Fock": 0.935, "ZBL": 0.992, "Kr–C": 0.94, "Molière": 1.003}, "formulas'_errors_in_%_of_r²SCAN's_distance": {"ZBL": 6.7, "Kr–C": 1.1, "Molière": 7.8}, "of_the_methods_but_Hartree–Fock": {"spread_in_%_of_r²SCAN's_distance": 0.4, "against_ZBL": "all stop the atoms closer together"}}, {"energy_eV": 1000, "distance_Å": {"r²SCAN": 0.693, "LDA": 0.692, "PBE0": 0.693, "ωB97M-V": 0.693, "Hartree–Fock": 0.693, "ZBL": 0.735, "Kr–C": 0.701, "Molière": 0.762}, "formulas'_errors_in_%_of_r²SCAN's_distance": {"ZBL": 6.1, "Kr–C": 1.3, "Molière": 9.9}, "of_the_methods_but_Hartree–Fock": {"spread_in_%_of_r²SCAN's_distance": 0.2, "against_ZBL": "all stop the atoms closer together"}}, {"energy_eV": 3000, "distance_Å": {"r²SCAN": 0.513, "LDA": 0.513, "PBE0": 0.513, "ωB97M-V": 0.513, "Hartree–Fock": 0.513, "ZBL": 0.535, "Kr–C": 0.514, "Molière": 0.558}, "formulas'_errors_in_%_of_r²SCAN's_distance": {"ZBL": 4.3, "Kr–C": 0.1, "Molière": 8.7}, "of_the_methods_but_Hartree–Fock": {"spread_in_%_of_r²SCAN's_distance": 0.1, "against_ZBL": "all stop the atoms closer together"}}]}, "momentum_transfer_cross_section": {"about": "The classical scattering integral of 1 − cos θ over the impact area, at that energy in the centre-of-mass frame, by our own quadrature. A calculated curve counts only where it's positive, so the pair's attraction is left out. The nuclear stopping is the energy that the moving atom loses to one at rest, integrated over the impact area, and so is that area times half its loss in a head-on collision. It's for the elements' mean masses, and leaves out electronic stopping.", "values": [{"energy_eV": 100, "area_Å²": {"r²SCAN": 4.85, "LDA": 4.8, "PBE0": 4.87, "ωB97M-V": 4.89, "Hartree–Fock": 5.02, "ZBL": 5.77, "Kr–C": 4.95, "Molière": 5.36}, "formulas'_errors_in_%_of_r²SCAN's_area": {"ZBL": 19.0, "Kr–C": 2.1, "Molière": 10.6}, "nuclear_stopping": {"Zr on Lu": {"energy_in_the_laboratory_eV": 152, "eV_Å²": {"r²SCAN": 332.0, "ZBL": 395.0}}, "Lu on Zr": {"energy_in_the_laboratory_eV": 292, "eV_Å²": {"r²SCAN": 637.0, "ZBL": 758.0}}}}, {"energy_eV": 300, "area_Å²": {"r²SCAN": 3.17, "LDA": 3.15, "PBE0": 3.17, "ωB97M-V": 3.18, "Hartree–Fock": 3.21, "ZBL": 3.63, "Kr–C": 3.23, "Molière": 3.63}, "formulas'_errors_in_%_of_r²SCAN's_area": {"ZBL": 14.5, "Kr–C": 2.1, "Molière": 14.6}, "nuclear_stopping": {"Zr on Lu": {"energy_in_the_laboratory_eV": 456, "eV_Å²": {"r²SCAN": 651.0, "ZBL": 746.0}}, "Lu on Zr": {"energy_in_the_laboratory_eV": 875, "eV_Å²": {"r²SCAN": 1250.0, "ZBL": 1430.0}}}}, {"energy_eV": 1000, "area_Å²": {"r²SCAN": 1.83, "LDA": 1.82, "PBE0": 1.83, "ωB97M-V": 1.83, "Hartree–Fock": 1.83, "ZBL": 2.05, "Kr–C": 1.87, "Molière": 2.18}, "formulas'_errors_in_%_of_r²SCAN's_area": {"ZBL": 12.3, "Kr–C": 2.1, "Molière": 19.1}, "nuclear_stopping": {"Zr on Lu": {"energy_in_the_laboratory_eV": 1521, "eV_Å²": {"r²SCAN": 1250.0, "ZBL": 1410.0}}, "Lu on Zr": {"energy_in_the_laboratory_eV": 2918, "eV_Å²": {"r²SCAN": 2400.0, "ZBL": 2700.0}}}}, {"energy_eV": 3000, "area_Å²": {"r²SCAN": 1.02, "LDA": 1.02, "PBE0": 1.02, "ωB97M-V": 1.02, "Hartree–Fock": 1.02, "ZBL": 1.13, "Kr–C": 1.04, "Molière": 1.23}, "formulas'_errors_in_%_of_r²SCAN's_area": {"ZBL": 10.7, "Kr–C": 1.6, "Molière": 20.6}, "nuclear_stopping": {"Zr on Lu": {"energy_in_the_laboratory_eV": 4564, "eV_Å²": {"r²SCAN": 2100.0, "ZBL": 2320.0}}, "Lu on Zr": {"energy_in_the_laboratory_eV": 8754, "eV_Å²": {"r²SCAN": 4030.0, "ZBL": 4460.0}}}}]}, "electronic_states": {"about": "In r²SCAN. The screening is the energy as a share of the bare nuclei's repulsion. The spin is the excess of electrons with one spin over those with the other, or 2S. Where S² is well over S(S + 1), the determinant mixes several spin states, and its spin needn't be the true ground state's. Other methods' spins are given where their lowest configuration's differs. A dipole is positive if the second atom's end is. The next configuration's energy is over the lowest's, and is given only where one that was run lies within 1 eV. It has to differ in its numbers of σ, π, δ or φ electrons, or of doubly filled orbitals.", "values": [{"distance_Å": 0.35, "screening": 0.082, "electrons": "40 σ, 46 π, 21 δ, 4 φ", "spin": 3, "S²": 3.76, "highest_filled_level_eV": -3.93, "dipole_D": -2.27, "next_configuration_eV": 0.76, "starts_tried": 22}, {"distance_Å": 0.4, "screening": 0.0642, "electrons": "40 σ, 47 π, 20 δ, 4 φ", "spin": 1, "S²": 0.76, "highest_filled_level_eV": -4.14, "dipole_D": 0.13, "starts_tried": 15}, {"distance_Å": 0.45, "screening": 0.0508, "electrons": "40 σ, 47 π, 20 δ, 4 φ", "spin": 1, "S²": 0.76, "highest_filled_level_eV": -4.76, "dipole_D": 3.08, "next_configuration_eV": 0.79, "starts_tried": 14}, {"distance_Å": 0.5, "screening": 0.0401, "electrons": "40 σ, 47 π, 20 δ, 4 φ", "spin": 1, "S²": 0.78, "highest_filled_level_eV": -5.16, "dipole_D": 0.75, "next_configuration_eV": 0.8, "starts_tried": 12}, {"distance_Å": 0.6, "screening": 0.025, "electrons": "40 σ, 47 π, 20 δ, 4 φ", "spin": 1, "S²": 0.77, "highest_filled_level_eV": -5.47, "dipole_D": -0.89, "next_configuration_eV": 0.21, "starts_tried": 12}, {"distance_Å": 0.7, "screening": 0.0165, "electrons": "40 σ, 47 π, 20 δ, 4 φ", "spin": 1, "S²": 0.76, "highest_filled_level_eV": -5.09, "dipole_D": -1.23, "next_configuration_eV": 0.71, "starts_tried": 13}, {"distance_Å": 0.8, "screening": 0.0112, "electrons": "40 σ, 47 π, 20 δ, 4 φ", "spin": 1, "S²": 0.75, "highest_filled_level_eV": -4.44, "dipole_D": -1.22, "next_configuration_eV": 0.16, "starts_tried": 13}, {"distance_Å": 0.9, "screening": 0.00765, "electrons": "41 σ, 46 π, 20 δ, 4 φ", "spin": 3, "S²": 3.76, "highest_filled_level_eV": -4.82, "dipole_D": -0.26, "next_configuration_eV": 0.74, "starts_tried": 17}, {"distance_Å": 1.0, "screening": 0.00522, "electrons": "42 σ, 45 π, 20 δ, 4 φ", "spin": 1, "S²": 0.76, "highest_filled_level_eV": -4.06, "dipole_D": -0.07, "spin_in_other_methods": {"Hartree–Fock": 3}, "next_configuration_eV": 0.7, "starts_tried": 15}, {"distance_Å": 1.1, "screening": 0.00359, "electrons": "42 σ, 45 π, 20 δ, 4 φ", "spin": 1, "S²": 0.76, "highest_filled_level_eV": -3.89, "dipole_D": -0.27, "next_configuration_eV": 0.34, "starts_tried": 16}, {"distance_Å": 1.2, "screening": 0.00247, "electrons": "42 σ, 46 π, 19 δ, 4 φ", "spin": 3, "S²": 3.76, "highest_filled_level_eV": -3.86, "dipole_D": -0.42, "next_configuration_eV": 0.56, "starts_tried": 17}, {"distance_Å": 1.3, "screening": 0.00171, "electrons": "42 σ, 46 π, 19 δ, 4 φ", "spin": 3, "S²": 3.76, "highest_filled_level_eV": -3.17, "dipole_D": -0.34, "next_configuration_eV": 0.57, "starts_tried": 16}, {"distance_Å": 1.4, "screening": 0.00117, "electrons": "42 σ, 46 π, 19 δ, 4 φ", "spin": 3, "S²": 3.76, "highest_filled_level_eV": -2.71, "dipole_D": -0.21, "spin_in_other_methods": {"Hartree–Fock": 5}, "next_configuration_eV": 0.09, "starts_tried": 23}, {"distance_Å": 1.5, "screening": 0.000791, "electrons": "42 σ, 47 π, 18 δ, 4 φ", "spin": 3, "S²": 3.77, "highest_filled_level_eV": -2.73, "dipole_D": -0.15, "spin_in_other_methods": {"Hartree–Fock": 5}, "next_configuration_eV": 0.29, "starts_tried": 18}, {"distance_Å": 1.6, "screening": 0.00052, "electrons": "42 σ, 47 π, 18 δ, 4 φ", "spin": 3, "S²": 3.78, "highest_filled_level_eV": -2.75, "dipole_D": -0.05, "spin_in_other_methods": {"LDA": 1, "PBE0": 1, "ωB97M-V": 1, "Hartree–Fock": 5, "MP2": 1, "CCSD(T)": 1}, "next_configuration_eV": 0.03, "starts_tried": 21}, {"distance_Å": 1.8, "screening": 0.000187, "electrons": "42 σ, 48 π, 17 δ, 4 φ", "spin": 1, "S²": 0.78, "highest_filled_level_eV": -2.68, "dipole_D": 0.04, "spin_in_other_methods": {"Hartree–Fock": 5}, "next_configuration_eV": 0.36, "starts_tried": 24}, {"distance_Å": 2.0, "screening": 3.41e-05, "electrons": "43 σ, 48 π, 16 δ, 4 φ", "spin": 1, "S²": 0.76, "highest_filled_level_eV": -3.01, "dipole_D": -0.87, "spin_in_other_methods": {"Hartree–Fock": 5}, "next_configuration_eV": 0.04, "starts_tried": 21}, {"distance_Å": 2.2, "screening": -4.09e-05, "electrons": "43 σ, 47 π, 17 δ, 4 φ", "spin": 3, "S²": 3.91, "highest_filled_level_eV": -3.03, "dipole_D": -1.37, "spin_in_other_methods": {"LDA": 1, "PBE0": 1, "ωB97M-V": 1, "Hartree–Fock": 5, "CCSD(T)": 1}, "next_configuration_eV": 0.01, "starts_tried": 20}, {"distance_Å": 2.4, "screening": -9.15e-05, "electrons": "44 σ, 46 π, 17 δ, 4 φ", "spin": 5, "S²": 8.78, "highest_filled_level_eV": -3.42, "dipole_D": -0.03, "spin_in_other_methods": {"LDA": 1, "ωB97M-V": 1, "CCSD(T)": 1}, "next_configuration_eV": 0.15, "starts_tried": 21}]}, "convergence_with_the_basis": [{"distance_Å": 0.5, "r²SCAN_eV": {"double_zeta": 3306.7, "triple_zeta": 3281.9, "quadruple_zeta": 3276.1}, "triple_over_quadruple_in_%": 0.2}, {"distance_Å": 0.9, "r²SCAN_eV": {"double_zeta": 350.8, "triple_zeta": 347.4, "quadruple_zeta": 345.3}, "triple_over_quadruple_in_%": 0.6}, {"distance_Å": 1.4, "r²SCAN_eV": {"double_zeta": 34.28, "triple_zeta": 34.27, "quadruple_zeta": 33.91}, "triple_over_quadruple_in_%": 1.1}, {"distance_Å": 1.8, "r²SCAN_eV": {"double_zeta": 4.203, "triple_zeta": 4.243, "quadruple_zeta": 4.217}, "triple_over_quadruple_in_%": 0.6}], "against_VASP": {"about": "How close VASP's PAW files can come. These are other runs than those above: r²SCAN without spin and with Fermi smearing of 0.3 eV, for the pair and its atoms, so that both codes treat spin and occupations alike. The values are free energies. VASP had its PBE-made files, a cubic box of 11 Å and the stated cutoff. Its error is against PySCF with all electrons, and includes those of its frozen cores, its overlapping spheres, its cutoff and its box, and that of PySCF's basis. The box's reached 3.5% in tests with Cs, at 3 eV. VASP's error is given as a percentage only where the all-electron repulsion is over 3 eV. A null is a run that didn't converge or finish, as VASP's may not where its spheres overlap far.", "values": [{"distance_Å": 1.1, "all_electrons_eV": 132.6, "VASP_eV": {"Zr_sv and Lu_3 at 400 eV": 99.23, "Zr_sv and Lu at 400 eV": 82.5, "Zr_sv_GW and Lu at 900 eV": 162.6}, "error_in_%": {"Zr_sv and Lu_3 at 400 eV": -25.1, "Zr_sv and Lu at 400 eV": -37.8, "Zr_sv_GW and Lu at 900 eV": 22.7}}, {"distance_Å": 1.2, "all_electrons_eV": 83.81, "VASP_eV": {"Zr_sv and Lu_3 at 400 eV": 73.04, "Zr_sv and Lu at 400 eV": 63.58, "Zr_sv_GW and Lu at 900 eV": 104.6}, "error_in_%": {"Zr_sv and Lu_3 at 400 eV": -12.9, "Zr_sv and Lu at 400 eV": -24.1, "Zr_sv_GW and Lu at 900 eV": 24.8}}, {"distance_Å": 1.3, "all_electrons_eV": 53.29, "VASP_eV": {"Zr_sv and Lu_3 at 400 eV": 53.64, "Zr_sv and Lu at 400 eV": 52.46, "Zr_sv_GW and Lu at 900 eV": 66.15}, "error_in_%": {"Zr_sv and Lu_3 at 400 eV": 0.7, "Zr_sv and Lu at 400 eV": -1.6, "Zr_sv_GW and Lu at 900 eV": 24.1}}, {"distance_Å": 1.4, "all_electrons_eV": 33.66, "VASP_eV": {"Zr_sv and Lu_3 at 400 eV": 38.05, "Zr_sv and Lu at 400 eV": 36.05, "Zr_sv_GW and Lu at 900 eV": 40.9}, "error_in_%": {"Zr_sv and Lu_3 at 400 eV": 13.0, "Zr_sv and Lu at 400 eV": 7.1, "Zr_sv_GW and Lu at 900 eV": 21.5}}, {"distance_Å": 1.5, "all_electrons_eV": 20.85, "VASP_eV": {"Zr_sv and Lu_3 at 400 eV": 25.58, "Zr_sv and Lu at 400 eV": 23.36, "Zr_sv_GW and Lu at 900 eV": 24.65}, "error_in_%": {"Zr_sv and Lu_3 at 400 eV": 22.7, "Zr_sv and Lu at 400 eV": 12.1, "Zr_sv_GW and Lu at 900 eV": 18.2}}, {"distance_Å": 1.6, "all_electrons_eV": 12.44, "VASP_eV": {"Zr_sv and Lu_3 at 400 eV": 16.01, "Zr_sv and Lu at 400 eV": 14.5, "Zr_sv_GW and Lu at 900 eV": 14.41}, "error_in_%": {"Zr_sv and Lu_3 at 400 eV": 28.7, "Zr_sv and Lu at 400 eV": 16.6, "Zr_sv_GW and Lu at 900 eV": 15.8}}, {"distance_Å": 1.8, "all_electrons_eV": 3.414, "VASP_eV": {"Zr_sv and Lu_3 at 400 eV": 4.539, "Zr_sv and Lu at 400 eV": 4.526, "Zr_sv_GW and Lu at 900 eV": 4.021}, "error_in_%": {"Zr_sv and Lu_3 at 400 eV": 32.9, "Zr_sv and Lu at 400 eV": 32.6, "Zr_sv_GW and Lu at 900 eV": 17.8}}, {"distance_Å": 2.0, "all_electrons_eV": -0.203, "VASP_eV": {"Zr_sv and Lu_3 at 400 eV": -0.057, "Zr_sv and Lu at 400 eV": 0.201, "Zr_sv_GW and Lu at 900 eV": 0.007}}, {"distance_Å": 2.2, "all_electrons_eV": -1.595, "VASP_eV": {"Zr_sv and Lu_3 at 400 eV": -1.607, "Zr_sv and Lu at 400 eV": -1.483, "Zr_sv_GW and Lu at 900 eV": -1.519}}, {"distance_Å": 2.4, "all_electrons_eV": -2.105, "VASP_eV": {"Zr_sv and Lu_3 at 400 eV": -2.116, "Zr_sv and Lu at 400 eV": -2.05, "Zr_sv_GW and Lu at 900 eV": -2.061}}]}, "notes_on_the_results": {"doubts": ["At 2, 2.2 Å a coupled-cluster amplitude is over 0.25, so one determinant describes the pair poorly, and MP2 and CCSD(T) are less sure there.", "At 1.5, 1.6 Å MP2 is over 1.5 eV and over 10% from CCSD(T), so its second order isn't enough there."]}, "run_times": ["a free atom's levels in PySCF, in r²SCAN and then Hartree–Fock, to choose its frozen core, 2 runs (1 atoms): 7 to 18 s each on 16 vCPUs (AMD EPYC).", "all-electron runs of a free atom in PySCF: a search of its configurations in r²SCAN, and then LDA, PBE0, ωB97M-V, Hartree–Fock, MP2 and CCSD(T), 2 runs (1 atoms): 117 to 147 s each on 16 vCPUs (AMD EPYC).", "all-electron runs of the pair at each distance in PySCF: a search of its configurations in r²SCAN, and then LDA, PBE0, ωB97M-V, Hartree–Fock, MP2 and CCSD(T) (2 atoms): 20,349 s on 32 vCPUs (AMD EPYC).", "a search of the pair's configurations, in all-electron Hartree–Fock in PySCF (2 atoms): 9,548 s on 32 vCPUs (AMD EPYC).", "all-electron runs of a free atom in PySCF, from each high-spin filling of its s and d orbitals: r²SCAN, LDA, PBE0, ωB97M-V, Hartree–Fock, MP2 and CCSD(T), 2 runs (1 atoms): 197 to 289 s each on 16 vCPUs (Intel Xeon).", "all-electron r²SCAN single points without spin in PySCF, of the pair and its atoms (2 atoms): 633 s on 16 vCPUs (AMD EPYC)."]}